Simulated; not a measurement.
{"material": "amorphous Hf₉₂Si₈ oxynitride with 48% N", "family": "amorphous high-κ oxides", "design": {"base": "Hf", "second": "Si", "second_percent": 8, "third": null, "third_percent": 0, "fourth": null, "fourth_percent": 0, "nitrogen": 48}, "nominal_atomic_percent": {"Hf": 35.21, "N": 29.63, "O": 32.1, "Si": 3.06}, "method": "One cell of this glass, which learned potentials quenched from the melt and DFT then relaxed. One cell's values scatter about the glass's. Springs kept the hot anions from pairing. So fast a quench leaves more disorder than a real glass has, and the composition may really crystallise or unmix. VASP then calculated the cells in r²SCAN+rVV10 at one k-point, without spin. A cell counts as relaxed if no force is over 0.15 eV/Å. A learned potential proposes how the ions follow a strain or a field, and directions in which it slides are pinned. That can leave one cell's modulus a fifth too high. The moduli are Voigt's averages, an upper bound. Neighbours are counted within 1.32 times the cation's usual distance to its three nearest anions, and their means are over the cations. The mean bond length averages each kind of bond's median. The formation energy is from the elements' crystals and molecules, whose runs had their own cutoff and k-meshes, with no correction. The electrons' responses are plain r²SCAN's. The spectrum is of independent electrons on a finer mesh, with the empty bands raised by HSE06's shift. Tauc's line is fitted where α is 30,000 to 200,000 per cm, and no gap is given where it ends well below the cells' lowest transitions. The index is at 633 nm, from ε∞ in a finite field, with that spectrum's dispersion.", "check_against_measurements": {"summary": "Against measurements on dense films and bulk glasses of oxides and oxynitrides, this method's mean error, and its root-mean-square error in a change, were: density 1% low and 5% (45 cases); Young's modulus 18% low and 21% (29 cases); index 1% high and 3% (34 cases); dielectric constant κ 3% low and 37% (76 cases); Tauc gap 13% low and 23% (31 cases, and 1 with no value). Over amorphous materials of all sorts, they were 1% high and 2% for 50 bond lengths, and 1% high and 13% for 53 coordination numbers. No formation energy or thermal conductivity was compared.", "properties": {"density": {"bar": "met", "least_change_taken_as_resolved": "12%"}, "Young's modulus": {"bar": "missed, with an error in a change of 21% (23% among films), against a bar of 11% and 64% for predicting no change", "least_change_taken_as_resolved": "26%"}, "refractive index": {"bar": "missed, with an error in a change of 4.1% among films, against a bar of 3.5% and 19% for predicting no change", "least_change_taken_as_resolved": "7%"}, "dielectric constant κ": {"bar": "missed, with an error in a change of 37% (45% among films), against a bar of 15% and 90% for predicting no change", "least_change_taken_as_resolved": "57%"}, "Tauc gap": {"bar": "missed, with an error in a change of 23%, against a bar of 9% and 39% for predicting no change", "least_change_taken_as_resolved": "26%"}, "mean bond length": {"bar": "missed, with an error in a change of 2.7% among films, against a bar of 2% and 22% for predicting no change", "least_change_taken_as_resolved": "4%"}, "mean coordination number": {"bar": "missed, with an error in a change of 13% (15% among films), against a bar of 10% and 69% for predicting no change", "least_change_taken_as_resolved": "17%"}}}, "atoms_in_the_cell": {"Hf": 36, "N": 30, "O": 33, "Si": 3}, "density_g_per_cm3": 9.981, "youngs_modulus_gpa": 192.021, "mean_coordination": 6.026, "mean_bond_length_angstrom": 2.13, "formation_energy_ev_per_atom": -2.702, "static_dielectric_constant": 26.675, "refractive_index": 2.472, "tauc_gap_ev": 3.27, "bulk_modulus_gpa": 177.537, "shear_modulus_gpa": 72.75, "electronic_dielectric_constant": 5.758, "hse06_gap_between_levels_at_gamma_ev": 3.728, "failures": [], "structure_from_the_learned_potential": {"cubic_cell_side_angstrom": 10.757, "positions_angstrom": {"Hf": [[5.614, 5.124, 9.05], [8.014, 6.714, 1.288], [7.568, 2.402, 10.401], [4.38, 2.955, 1.226], [8.902, 5.552, 9.026], [9.405, 8.47, 7.209], [3.882, 0.09, 2.88], [1.862, 2.601, 5.594], [7.677, 9.762, 2.028], [0.443, 9.156, 2.364], [7.055, 1.921, 2.872], [9.642, 6.973, 3.961], [10.509, 4.658, 0.908], [1.312, 10.484, 7.633], [6.686, 8.032, 9.269], [2.041, 8.322, 5.079], [4.385, 0.198, 6.078], [3.74, 8.455, 8.203], [6.964, 9.234, 5.222], [3.237, 8.236, 0.476], [10.031, 2.412, 7.67], [5.048, 7.764, 3.606], [9.336, 0.616, 4.962], [9.686, 10.745, 10.014], [4.431, 2.294, 8.527], [1.992, 0.774, 10.726], [2.0, 5.328, 3.549], [7.152, 3.204, 6.436], [4.595, 3.223, 4.377], [0.463, 1.739, 2.435], [2.7, 4.882, 9.947], [6.883, 0.237, 8.045], [9.516, 3.932, 4.246], [4.203, 5.891, 6.323], [1.0, 5.594, 6.949], [0.636, 7.353, 9.733]], "N": [[2.671, 6.99, 9.652], [5.89, 7.11, 5.398], [3.995, 7.118, 1.913], [4.947, 8.829, 10.051], [5.586, 0.811, 9.71], [5.782, 1.659, 6.878], [4.847, 9.675, 4.437], [7.172, 6.15, 10.032], [3.062, 4.328, 5.425], [5.676, 9.527, 7.252], [6.141, 4.949, 6.82], [9.067, 2.476, 5.795], [3.437, 10.329, 0.812], [0.86, 7.397, 3.707], [7.673, 0.088, 3.885], [4.038, 4.416, 2.756], [6.423, 2.909, 1.18], [8.68, 8.093, 5.37], [2.516, 7.033, 6.888], [0.336, 0.032, 0.893], [3.372, 1.479, 4.769], [8.624, 1.345, 8.817], [9.338, 5.313, 2.569], [3.753, 4.406, 8.294], [10.364, 6.722, 7.942], [6.669, 3.181, 4.427], [4.538, 4.884, 0.193], [0.828, 3.258, 3.903], [9.344, 8.273, 2.317], [5.787, 10.483, 1.689]], "O": [[3.372, 6.783, 4.475], [9.169, 2.296, 3.018], [10.727, 0.082, 3.616], [4.939, 1.851, 2.903], [6.354, 3.267, 8.97], [6.314, 5.972, 2.137], [8.315, 0.62, 0.699], [8.789, 4.039, 7.757], [0.919, 3.596, 7.263], [2.91, 9.638, 6.602], [0.421, 9.133, 6.291], [1.196, 8.201, 0.751], [0.286, 2.767, 0.77], [0.181, 5.428, 5.141], [2.312, 9.574, 3.419], [10.751, 9.252, 8.902], [2.519, 9.9, 9.187], [8.349, 10.414, 6.501], [0.535, 1.084, 9.064], [8.202, 9.376, 8.874], [3.169, 2.549, 10.257], [1.606, 5.159, 1.566], [8.304, 5.428, 5.244], [3.0, 1.317, 7.492], [0.675, 5.081, 9.694], [8.891, 3.972, 10.442], [0.427, 1.111, 6.367], [9.742, 6.53, 0.006], [7.429, 8.46, 0.425], [2.496, 1.655, 1.916], [7.787, 6.935, 7.557], [6.922, 8.297, 3.245], [5.101, 6.937, 8.194]], "Si": [[5.075, 10.376, 0.125], [7.141, 6.213, 6.126], [4.778, 5.629, 1.713]]}}, "structure_relaxed_by_dft": {"cubic_cell_side_angstrom": 10.746, "positions_angstrom": {"Hf": [[5.593, 5.123, 9.063], [7.989, 6.694, 1.293], [7.528, 2.395, 10.378], [4.391, 2.919, 1.216], [8.905, 5.541, 9.017], [9.402, 8.474, 7.204], [3.883, 0.087, 2.858], [1.863, 2.593, 5.597], [7.694, 9.756, 2.017], [0.448, 9.152, 2.365], [7.079, 1.936, 2.884], [9.637, 6.956, 3.964], [10.482, 4.638, 0.906], [1.309, 10.468, 7.615], [6.685, 8.03, 9.272], [2.098, 8.319, 5.048], [4.359, 0.192, 6.036], [3.762, 8.466, 8.168], [6.975, 9.227, 5.187], [3.225, 8.23, 0.459], [10.053, 2.419, 7.69], [5.08, 7.713, 3.572], [9.337, 0.633, 4.956], [9.648, 10.74, 9.991], [4.382, 2.307, 8.495], [1.959, 0.783, 10.706], [2.024, 5.311, 3.53], [7.153, 3.186, 6.481], [4.603, 3.212, 4.368], [0.469, 1.739, 2.437], [2.649, 4.856, 9.953], [6.861, 0.238, 8.023], [9.526, 3.942, 4.286], [4.226, 5.886, 6.321], [1.027, 5.603, 6.968], [0.614, 7.366, 9.739]], "N": [[2.638, 6.954, 9.653], [5.898, 7.093, 5.388], [3.915, 7.094, 1.918], [4.943, 8.823, 10.028], [5.592, 0.834, 9.713], [5.744, 1.639, 6.868], [4.824, 9.64, 4.416], [7.161, 6.131, 10.035], [3.083, 4.311, 5.422], [5.645, 9.5, 7.255], [6.166, 4.95, 6.842], [9.071, 2.49, 5.818], [3.425, 10.343, 0.789], [0.883, 7.361, 3.72], [7.666, 0.094, 3.872], [4.021, 4.398, 2.751], [6.433, 2.944, 1.194], [8.688, 8.109, 5.36], [2.55, 7.044, 6.889], [0.313, 0.031, 0.895], [3.356, 1.47, 4.736], [8.605, 1.351, 8.79], [9.308, 5.293, 2.567], [3.728, 4.396, 8.28], [10.367, 6.738, 7.931], [6.673, 3.17, 4.458], [4.511, 4.862, 0.191], [0.845, 3.275, 3.887], [9.351, 8.251, 2.309], [5.774, 10.441, 1.683]], "O": [[3.398, 6.762, 4.484], [9.196, 2.263, 3.091], [10.737, 0.077, 3.615], [4.969, 1.842, 2.898], [6.318, 3.257, 8.938], [6.241, 6.028, 2.162], [8.287, 0.649, 0.701], [8.794, 4.035, 7.76], [0.942, 3.598, 7.269], [2.901, 9.631, 6.583], [0.43, 9.126, 6.275], [1.192, 8.225, 0.735], [0.299, 2.742, 0.746], [0.188, 5.411, 5.161], [2.315, 9.552, 3.382], [10.726, 9.256, 8.884], [2.51, 9.869, 9.168], [8.303, 10.41, 6.476], [0.523, 1.085, 9.054], [8.191, 9.388, 8.873], [3.165, 2.536, 10.237], [1.605, 5.128, 1.528], [8.325, 5.446, 5.252], [2.962, 1.32, 7.451], [0.625, 5.075, 9.664], [8.874, 3.952, 10.436], [0.404, 1.112, 6.358], [9.725, 6.518, 0.021], [7.441, 8.454, 0.423], [2.5, 1.655, 1.914], [7.794, 6.955, 7.557], [6.955, 8.292, 3.239], [5.096, 6.92, 8.197]], "Si": [[5.062, 10.37, 0.118], [7.147, 6.209, 6.137], [4.718, 5.62, 1.7]]}}, "run_times": ["melt and quench on the learned potential PET-MAD-S 1.6 (with VASP's single points, to correct its pressure), 6 runs (99 to 102 atoms): 6,364 to 9,422 s each on 4 vCPUs (AMD EPYC).", "r²SCAN+rVV10 relaxation in VASP, 6 runs (99 to 102 atoms): 285 to 1,475 s each on 16 vCPUs (AMD EPYC, Intel Xeon).", "r²SCAN response to a field in VASP, 4 runs (99 to 102 atoms): 1,009 to 1,511 s each on 16 vCPUs (AMD EPYC, Intel Xeon).", "r²SCAN+rVV10 force constants in VASP, 4 runs (99 to 102 atoms): 300 to 882 s each on 16 vCPUs (AMD EPYC).", "r²SCAN+rVV10 elastic constants in VASP, 6 runs (99 to 102 atoms): 784 to 1,303 s each on 16 vCPUs (AMD EPYC, Intel Xeon).", "HSE06 levels in VASP, 4 runs (99 to 102 atoms): 201 to 398 s each on 16 vCPUs (AMD EPYC, Intel Xeon).", "r²SCAN optical spectrum in VASP, 4 runs (99 to 102 atoms): 386 to 637 s each on 16 vCPUs (AMD EPYC, Intel Xeon)."]}